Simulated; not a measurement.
{"series": "Cu in place of Si, at charge 0, at the grain boundaries of Si (diamond)", "what_changes": "the boundary", "about": "These values are gathered from the members' own records, and the series may have further members that aren't given here. A pair of members is compared in the methods that have both. The methods disagree on it if two put it in opposite orders, each by more than any stated margin, and it's otherwise too close to tell if one is within that margin. Signs are counted likewise. A percentage is null where the mean size is within the margin. Agreement between methods doesn't show that they're right.", "quantities": [{"quantity": "segregation energy, in eV: the guest's lowest form at the boundary less its lowest in the bulk, so negative where it's bound", "methods_and_checks": ["r²SCAN relaxations, from a learned potential's search, with the other methods as single points on those structures, scaled to their own lattices. They're at 0 K, with one guest in a small periodic cell. DD-PBE0 is the dielectric-dependent hybrid, with 8.5% of exact exchange, from r²SCAN's ε∞ of the crystal. A guest is kept to its named sort of site, in the bulk too, though it may prefer another. In our tests on 11 cases in semiconductors, twice the area moved the lowest segregation energy by 0.02 eV on average (5% of the mean size, and at most 0.15 eV). Harder searches on other potentials found a form over 0.05 eV lower, in the bulk or at the boundary, in none of 20 random cases. Too few measurements could be compared to pass or fail our segregation energies in semiconductors. The mean error of r²SCAN was 0.62 eV for 3 enthalpies in polycrystalline Si (52% of their size, with all of ours too weakly bound). The median of three of our higher-energy boundaries stood for a polycrystal."], "members": [{"member": "Σ19 (331)[1-10] symmetric tilt boundary", "note": "In HSE06, at the boundary, the program questioned a state or an energy (lower_energy_magnetic_state). In DD-PBE0, at the boundary, the program questioned a state or an energy (uneven_filling).", "r²SCAN": -0.43, "HSE06": -0.51, "DD-PBE0": -0.47, "PBEsol": -0.46}, {"member": "Σ5 (310)[001] symmetric tilt boundary", "r²SCAN": -0.65, "HSE06": -0.81, "DD-PBE0": -0.72, "PBEsol": -0.6}, {"member": "Σ5 (210)[001] symmetric tilt boundary", "r²SCAN": -0.78, "HSE06": -0.97, "DD-PBE0": -0.85, "PBEsol": -0.72}, {"member": "Σ13 (510)[001] symmetric tilt boundary", "r²SCAN": -0.79, "HSE06": -0.94, "DD-PBE0": -0.85, "PBEsol": -0.76}, {"member": "Σ7 (321)[-111] symmetric tilt boundary", "r²SCAN": -1.28, "HSE06": -1.46, "DD-PBE0": -1.29, "PBEsol": -1.18}, {"member": "Σ5 (001) twist boundary", "r²SCAN": -1.1, "HSE06": -1.21, "DD-PBE0": -1.1, "PBEsol": -1.07}], "agreement": {"margin": 0.05, "all methods": {"on_each_member's_sign": {"agree": 6, "disagree": 0}, "on_each_pair's_order": {"agree": 14, "disagree": 0, "too_close_to_tell": 1}}, "HSE06 against r²SCAN": {"on_each_member's_sign": {"agree": 6, "disagree": 0}, "on_each_pair's_order": {"agree": 14, "disagree": 0, "too_close_to_tell": 1}, "mean_difference": -0.145, "mean_absolute_difference_as_percent_of_the_mean_size": 17.3, "mean_absolute_difference_in_changes_between_members_as_percent_of_their_mean_size": 13.7}, "DD-PBE0 against r²SCAN": {"on_each_member's_sign": {"agree": 6, "disagree": 0}, "on_each_pair's_order": {"agree": 14, "disagree": 0, "too_close_to_tell": 1}, "mean_difference": -0.0417, "mean_absolute_difference_as_percent_of_the_mean_size": 5.0, "mean_absolute_difference_in_changes_between_members_as_percent_of_their_mean_size": 9.8}, "PBEsol against r²SCAN": {"on_each_member's_sign": {"agree": 6, "disagree": 0}, "on_each_pair's_order": {"agree": 14, "disagree": 0, "too_close_to_tell": 1}, "mean_difference": 0.04, "mean_absolute_difference_as_percent_of_the_mean_size": 6.0, "mean_absolute_difference_in_changes_between_members_as_percent_of_their_mean_size": 13.5}}}]}